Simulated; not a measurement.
{"formula": "Ti8FeRh3", "space_group": "P4/mmm", "property": "Bader charges", "method": {"name": "r²SCAN, with Bader's analysis of the density", "program": "our DFT code", "known_error": "In our tests on over 100 crystals, our DFT code's and VASP's mean charges of an element differed by 0.01 e in the median, and by about 0.3 e at most, in perchlorates, where our DFT code's match a calculation with all the electrons."}, "notes": ["Sites are numbered by element in the order of the structure's list, and are given only where an element's atoms differ by 0.05 e or more.", "A Bader charge is not an oxidation state: in a salt it's usually smaller, and in an alloy it also counts how the atoms share the space.", "Our own script averages the atoms' charges, and gives any maximum of the density on a bond between two like atoms of a non-metal or metalloid to those atoms.", "Electrons between the atoms, as in an electride, count as an atom's unless the density has a maximum there.", "The remaining notes are on the crystal's structure and ground state.", "r²SCAN puts the magnetic metals Cr, Fe and Co too low in energy beside many of their compounds, so one that has been made can seem unstable, most of all where that element is among its competing phases."], "caution": "The crystal's structure or ground state is in some doubt; see the notes after the results.", "values": {"mean_charges_e": {"Ti": 0.83, "Fe": -1.47, "Rh": -1.61}, "charges_of_unlike_sites_e": {"Ti1": 0.67, "Ti2": 0.9, "Ti3": 0.88, "Ti4": 0.89}, "mean_basin_volumes_Å3": {"Ti": 12.1, "Fe": 18.0, "Rh": 21.0}, "electrons_outside_the_atoms_per_formula_unit": 0.37}, "structure": {"cell": {"a": 3.037, "c": 19.463}, "sites": [["Ti", "2g", 0, 0, 0.1658], ["Ti", "2g", 0, 0, 0.3286], ["Ti", "2h", 0.5, 0.5, 0.0739], ["Ti", "2h", 0.5, 0.5, 0.4183], ["Fe", "1a", 0, 0, 0], ["Rh", "1b", 0, 0, 0.5], ["Rh", "2h", 0.5, 0.5, 0.2471]], "relaxed_in": "r²SCAN", "starting_structure": "a calculated one, made by putting other elements into a structure from the Materials Project or the Crystallography Open Database and relaxing it with the learned potential PET-OMat"}, "ground_state": {"method": "r²SCAN", "program": "our DFT code", "energy_above_hull_meV_per_atom": 21, "magnetic_order": "ferrimagnetic", "kind_of_order_is_decided_in_this_method": false}, "notes_on_the_results": {"notes": ["The density has maxima away from the nuclei, whose 0.37 electrons per formula unit belong to no atom.", "The remaining notes are on the crystal's structure and ground state.", "The magnetic order is undecided, since the lowest states are too close to rank with confidence. DFT often gives a metal weak moments that the real one lacks, so this one's may not be real."]}, "run_times": {"this_property": ["Our DFT code, r²SCAN single point with Bader charges, 2 runs (12 atoms, 512 k-points, spin-polarised): 50 s to 3.5 min each on 16 vCPUs (AMD EPYC)."]}}